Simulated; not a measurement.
{"material": "amorphous Ti₅₆Hf₄₄ oxide", "family": "amorphous high-κ oxides", "design": {"base": "Ti", "second": "Hf", "second_percent": 44, "third": null, "third_percent": 0, "fourth": null, "fourth_percent": 0, "nitrogen": 0}, "nominal_atomic_percent": {"Hf": 14.67, "O": 66.67, "Ti": 18.67}, "method": "The learned potential PET-MAD-S 1.6 cooled 6 melts of about 102 atoms (starting temperature 3700 to 4200 K) at 82 to 93 K/ps, with its pressure corrected to DFT's, to 45% of their starting temperature, and then to 300 K in a few ps. r²SCAN+rVV10 then relaxed each glass's atoms and volume at 0 K. Springs kept the hot anions from pairing. So fast a quench leaves more disorder than a real glass has, and the composition may really crystallise or unmix. VASP then calculated the cells in r²SCAN+rVV10 at one k-point, without spin. A cell counts as relaxed if no force is over 0.15 eV/Å. A learned potential proposes how the ions follow a strain or a field, and directions in which it slides are pinned. That can leave one cell's modulus a fifth too high. The moduli are Voigt's averages, an upper bound. Neighbours are counted within 1.32 times the cation's usual distance to its three nearest anions, and their means are over the cations. The mean bond length averages each kind of bond's median. The formation energy is from the elements' crystals and molecules, whose runs had their own cutoff and k-meshes, with no correction. The electrons' responses are plain r²SCAN's. The spectrum is of independent electrons on a finer mesh, with the empty bands raised by HSE06's shift. Tauc's line is fitted where α is 30,000 to 200,000 per cm, and no gap is given where it ends well below the cells' lowest transitions. The index is at 633 nm, from ε∞ in a finite field, with that spectrum's dispersion.", "check_against_measurements": {"summary": "Against measurements on dense films and bulk glasses of oxides and oxynitrides, this method's mean error, and its root-mean-square error in a change, were: density 1% low and 5% (45 cases); Young's modulus 18% low and 21% (29 cases); index 1% high and 3% (34 cases); dielectric constant κ 3% low and 37% (76 cases); Tauc gap 13% low and 23% (31 cases, and 1 with no value). Over amorphous materials of all sorts, they were 1% high and 2% for 50 bond lengths, and 1% high and 13% for 53 coordination numbers. No formation energy or thermal conductivity was compared.", "properties": {"density": {"bar": "met", "least_change_taken_as_resolved": "12%"}, "Young's modulus": {"bar": "missed, with an error in a change of 21% (23% among films), against a bar of 11% and 64% for predicting no change", "least_change_taken_as_resolved": "26%"}, "refractive index": {"bar": "missed, with an error in a change of 4.1% among films, against a bar of 3.5% and 19% for predicting no change", "least_change_taken_as_resolved": "7%"}, "dielectric constant κ": {"bar": "missed, with an error in a change of 37% (45% among films), against a bar of 15% and 90% for predicting no change", "least_change_taken_as_resolved": "57%"}, "Tauc gap": {"bar": "missed, with an error in a change of 23%, against a bar of 9% and 39% for predicting no change", "least_change_taken_as_resolved": "26%"}, "mean bond length": {"bar": "missed, with an error in a change of 2.7% among films, against a bar of 2% and 22% for predicting no change", "least_change_taken_as_resolved": "4%"}, "mean coordination number": {"bar": "missed, with an error in a change of 13% (15% among films), against a bar of 10% and 69% for predicting no change", "least_change_taken_as_resolved": "17%"}}}, "density_g_per_cm3": {"mean": 6.534, "standard_error": 0.095, "cells": 5}, "youngs_modulus_gpa": {"mean": 140.475, "standard_error": 5.874, "cells": 5}, "refractive_index": {"mean": 2.269, "standard_error": 0.026, "cells": 4}, "static_dielectric_constant": {"mean": 24.863, "standard_error": 2.084, "cells": 4}, "tauc_gap_ev": {"mean": 4.189, "standard_error": 0.08, "cells": 4}, "mean_coordination": {"mean": 6.041, "standard_error": 0.056, "cells": 5}, "mean_bond_length_angstrom": {"mean": 2.023, "standard_error": 0.006, "cells": 5}, "formation_energy_ev_per_atom": {"mean": -3.49, "standard_error": 0.003, "cells": 5}, "reuss_lower_bound_on_youngs_modulus_gpa": 121.502, "neighbours": {"Hf": {"O": {"number": 6.667, "median_distance_angstrom": 2.115}}, "O": {"Hf": {"number": 1.471, "median_distance_angstrom": 2.115}, "Ti": {"number": 1.55, "median_distance_angstrom": 1.935}}, "Ti": {"O": {"number": 5.547, "median_distance_angstrom": 1.935}}}, "spectrum": {"note": "Near and below the gap it includes the defect states that so fast a quench leaves.", "photon_energy_ev": [3.2, 3.7, 4.2, 4.7, 5.2, 5.7, 6.2, 6.7, 7.2], "epsilon_2": [0.0, 0.0, 0.051, 0.79, 2.671, 4.551, 5.137, 4.989, 5.092]}, "notes_on_the_results": {"remarks": ["Cell 6 gave no relaxation. The relaxation stalled.", "HSE06's highest filled and lowest empty levels at Γ, which may be a defect's, lie 3.98, 4.35, 4.04, 4.26 eV apart in the cells. It puts the six levels on each side of the gap 1.20 eV further apart, on average, than r²SCAN does.", "Tauc's line is fitted to the cells' mean r²SCAN spectrum of independent electrons, raised by that much, where α is 30,000 to 200,000 cm⁻¹. α first reaches 10,000 cm⁻¹ at 4.35 eV and 100,000 cm⁻¹ at 4.85 eV.", "The cells' own indices are 2.276, 2.236, 2.337, 2.225, and those cells' mean density is 6.541 g/cm³."]}, "run_times": ["melt and quench on the learned potential PET-MAD-S 1.6 (with VASP's single points, to correct its pressure), 6 runs (102 atoms): 3,447 to 7,323 s each on 4 vCPUs (AMD EPYC, Intel Xeon).", "r²SCAN+rVV10 relaxation in VASP, 6 runs (102 atoms): 439 to 12,336 s each on 16 vCPUs (AMD EPYC).", "r²SCAN response to a field in VASP, 4 runs (102 atoms): 1,442 to 2,454 s each on 16 vCPUs (AMD EPYC).", "r²SCAN+rVV10 force constants in VASP, 4 runs (102 atoms): 673 to 1,512 s each on 16 vCPUs (AMD EPYC, Intel Xeon).", "r²SCAN+rVV10 elastic constants in VASP, 5 runs (102 atoms): 1,210 to 1,732 s each on 16 vCPUs (AMD EPYC, Intel Xeon).", "HSE06 levels in VASP, 4 runs (102 atoms): 211 to 341 s each on 16 vCPUs (AMD EPYC, Intel Xeon).", "r²SCAN optical spectrum in VASP, 4 runs (102 atoms): 690 to 1,049 s each on 16 vCPUs (AMD EPYC)."]}